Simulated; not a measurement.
{"formula": "Sr2Pd6Sb3", "space_group": "P-62m", "property": "plasma frequency and Fermi velocity", "method": {"name": "r²SCAN", "program": "The DFT code and BoltzTraP2 26.3.1", "known_error": "In our tests on 28 metals, its plasma frequencies missed the measured ones by 13% in the median and were mostly too high, most of all in the magnets Fe and FeSn, at 1.7 and 2.6 times the measured."}, "notes": ["BoltzTraP2 interpolated the bands from 96 irreducible k-points. The sums over the Fermi surface are at 300 K, without spin–orbit coupling. The plasma frequency is Drude's, unscreened. All electrons are taken to have one mean free path λ, which isn't calculated. Correlations that make electrons heavier are left out."], "structure": {"cell": {"a": 7.803, "c": 4.598}, "sites": [["Sr", "2c", "1/3", "2/3", 0], ["Pd", "3f", 0.2018, 0, 0], ["Pd", "3g", 0.7064, 0, 0.5], ["Sb", "3g", 0.3667, 0, 0.5]], "relaxed_in": "r²SCAN", "starting_structure": "a calculated one from the Alexandria database"}, "values": {"plasma_frequency_eV": 2.8, "rms_fermi_velocity_1e5_m_per_s": 5.51, "resistivity_times_mean_free_path_1e-16_ohm_m2": 36.0, "lowest_plasma_frequency_eV": 2.65, "highest_plasma_frequency_eV": 3.08, "resistivity_times_mean_free_path_along_best_axis_1e-16_ohm_m2": 26.2, "resistivity_times_mean_free_path_along_worst_axis_1e-16_ohm_m2": 44.2}, "ground_state": {"method": "r²SCAN", "program": "dft", "energy_above_hull_meV_per_atom": 58, "magnetic_order": "none"}, "notes_on_the_results": {"notes": ["The plasma frequency is 2.65 eV in the ab plane and 3.08 along c, with a root mean square of 2.80. On their own k-mesh, these sums have 0.22 states per eV and atom at the Fermi level.", "The resistivity times λ is 44.2 × 10⁻¹⁶ Ω m² in the ab plane and 26.2 along c, with a harmonic mean of 36.0."]}, "run_times": {"this_property": ["r²SCAN single point with band energies (11 atoms, 225 k-points, bands at 42 k-points): 43 s on 4 vCPUs (Intel Xeon).", "r²SCAN single point with band energies, 2 runs (11 atoms, 225 k-points): 29 s (bands at 96 k-points) and 29 s (bands at 320 k-points) on 16 vCPUs.", "BoltzTraP2, band interpolation and Boltzmann transport, 2 runs (11 atoms, 6 bands): 3 s (42 irreducible k-points) and 3 s (96 irreducible k-points) on 4 vCPUs (Intel Xeon).", "Together these used 19 vCPU-minutes."]}}